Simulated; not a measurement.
{"subject": "Segregation of W to the coincidence interface of Mo(110) with Ti(0001)", "series": ["Guests at the coincidence interface of Mo(110) with Ti(0001), in which the guest changes", "W at the interfaces of Mo (bcc), in which the other material or the faces that meet changes"], "method": "Plane-wave PAW r²SCAN, at a cutoff of 450 eV, with no spin–orbit coupling, zero-point energy or entropy. The periodic cell has 146 sites and one guest for every 1.05 nm² of the interface, 7.7 Å from its images. Its size is fixed, and its second interface, whose atoms are held, is 13.4 Å away across the Mo. The learned potential PET-MAD proposed forms at the interface from 45 starts. r²SCAN relaxed 9 of those forms, mostly the likeliest to be lowest. The perfect crystal, in a cell of 128 sites, was searched likewise. The starts had the guest both on sites and in holes, and an atom that it replaces goes to the perfect crystal. A guest beside a vacancy wasn't tried, and a large one may lie lower there. Nor was it tried on the sites of the Ti or inside that, where it may lie lower. Relaxations ran to 0.015 eV/Å, looser than the program's default, on 3 k-points with a Gaussian smearing of 0.25 eV. Each energy is a single point on 24 k-points, at a smearing of 0.15 eV, with a search for lower electronic states, extrapolated to no smearing. In those the program solves a few k-points and interpolates to the rest, which isn't its default, and the search's trials take a coarser mesh. The other cells' meshes are about as dense. The other methods are such single points on r²SCAN's lowest structures, scaled to their own volume of Mo: PBEsol (330 eV, lengths × 0.9932) and RPBE (330 eV, lengths × 1.008). Neighbours are an element's atoms up to 1.25 times as far as its nearest. A Bader charge is left out where the program warned that the basins are ill-defined. A segregation energy is a form's energy less that of the guest's lowest form in the perfect crystal, so a negative one means that the interface binds it. Whether the guest would dissolve or precipitate isn't tested.", "known_errors": "In our tests on 6 cases at interfaces, twice the area moved the lowest segregation energy by 0.04 eV on average (8% of the mean size, and at most 0.11 eV), and the change in the work of separation by 0.07 eV on average (8% of the mean size, and at most 0.18 eV). Harder searches on other potentials found a form over 0.05 eV lower, in the bulk or at the interface, in none of 20 random cases, and on the faces in 4 of 20. None of those tests had a compound wire or SiO2. ", "lab_check": "Too few measurements could be compared to pass or fail our segregation energies at interfaces. Against the only one, a loosely measured enthalpy at Al's interface with Al₂O₃, r²SCAN bound the guest too weakly, by 57% of the measured size.", "clean_interface": {"method": "r²SCAN", "surface_cells_of_wire_and_partner": [15, 14], "angle_between_their_shortest_lattice_vectors_deg": 0.4, "wire_strain_percent": 0, "partner_principal_strains_percent": [1.4, -0.6], "wire_thickness_A": 13.4, "partner_thickness_A": 9.2, "wire_atoms_in_a_full_layer": 15, "wire_atoms_added_at_the_interface": 0, "wires_outer_layers": [{"atoms": 15, "spacing_from_the_partners_first_layer_A": 2.27}], "pairs_across_the_interface": {"Mo-Ti": {"shortest_A": 2.65, "within_3.77_A": {"pairs_per_nm2": 53.2, "mean_A": 3.0}}}, "work_of_separation_J_m2": 4.78, "work_of_parting_one_layer_within_the_wire_J_m2": 5.77, "partner": "Every layer of it has distorted, by 0.18 to 0.34 Å.", "found_by": "learned potentials' searches over translations and the number of the wire's atoms, with the lowest forms relaxed in r²SCAN. The orientation and termination were chosen, and the interface was kept sharp."}, "doubts": ["Some of these results are doubtful; see the notes after them."], "in_the_perfect_crystal": [{"form": "in place of Mo", "r²SCAN": {"site_without_the_guest": {"neighbours": "14 Mo at a mean 2.91 Å", "Voronoi_volume_A3": 15.6}, "guest_to_neighbours_A": {"Mo": [2.73, 2.73, 2.73, 2.73, 2.73, 2.73, 2.73, 2.73, 3.15, 3.15, 3.15, 3.15, 3.15, 3.15]}, "guest_Voronoi_volume_A3": 15.7, "largest_move_of_the_host_A": 0.0, "guest_Bader_charge_e": -0.18, "guest_Hirshfeld_moment_muB": 0.0}, "PBEsol": {"guest_Hirshfeld_moment_muB": 0.0}, "RPBE": {"guest_Hirshfeld_moment_muB": 0.0}}], "at_the_interface": [{"form": "on a site of Mo, whose atom it has pushed into a hole, 1.1 Å from the plane", "such_places_per_nm2": 0.95, "note": "The guest or the wire has displaced an atom of the other material, so the interface is no longer sharp.", "r²SCAN": {"site_without_the_guest": {"neighbours": "4 Ti at a mean 3.00 Å and 10 Mo at a mean 2.89 Å", "Voronoi_volume_A3": 15.7}, "guest_to_neighbours_A": {"Mo": [2.7, 2.72, 2.73, 2.74, 2.74, 2.74, 2.74, 3.12, 3.12, 3.15, 3.16], "Ti": [2.84, 3.03, 3.1]}, "guest_Voronoi_volume_A3": 15.7, "largest_move_of_the_host_but_for_the_pushed_atom_A": 2.41, "guest_Hirshfeld_moment_muB": 0.01, "segregation_energy_eV": -0.78}}, {"form": "interstitial, 1.1 Å from the plane, towards the Ti", "such_places_per_nm2": 0.95, "r²SCAN": {"nearest_site_of_the_clean_cell_A": 1.45, "guest_to_neighbours_A": {"Ti": [2.57, 2.61, 2.61, 2.69, 2.69, 2.89, 3.2], "Mo": [2.66, 2.8, 3.16, 3.17]}, "guest_Voronoi_volume_A3": 15.5, "largest_move_of_the_host_A": 1.15, "guest_Hirshfeld_moment_muB": 0.05, "segregation_energy_eV": -0.49}, "PBEsol": {"guest_Hirshfeld_moment_muB": 0.0}, "RPBE": {"guest_Hirshfeld_moment_muB": 0.0}}, {"form": "in place of Mo, 3.3 Å from the plane", "such_places_per_nm2": 0.95, "r²SCAN": {"site_without_the_guest": {"neighbours": "14 Mo at a mean 2.91 Å", "Voronoi_volume_A3": 15.6}, "guest_to_neighbours_A": {"Mo": [2.69, 2.71, 2.73, 2.73, 2.74, 2.74, 2.74, 2.74, 3.14, 3.14, 3.16, 3.16, 3.16, 3.16]}, "guest_Voronoi_volume_A3": 15.6, "largest_move_of_the_host_A": 0.04, "guest_Bader_charge_e": -0.17, "guest_Hirshfeld_moment_muB": 0.0, "segregation_energy_eV": 0.01}}, {"form": "in place of Mo, 3.3 Å from the plane", "such_places_per_nm2": 0.95, "r²SCAN": {"site_without_the_guest": {"neighbours": "14 Mo at a mean 2.91 Å", "Voronoi_volume_A3": 15.6}, "guest_to_neighbours_A": {"Mo": [2.68, 2.72, 2.73, 2.73, 2.73, 2.74, 2.74, 2.74, 3.14, 3.14, 3.15, 3.15, 3.15, 3.16]}, "guest_Voronoi_volume_A3": 15.6, "largest_move_of_the_host_A": 0.04, "guest_Bader_charge_e": -0.16, "guest_Hirshfeld_moment_muB": 0.0, "segregation_energy_eV": 0.01}}, {"form": "in place of Mo, 3.3 Å from the plane", "such_places_per_nm2": 0.95, "r²SCAN": {"site_without_the_guest": {"neighbours": "14 Mo at a mean 2.91 Å", "Voronoi_volume_A3": 15.6}, "guest_to_neighbours_A": {"Mo": [2.7, 2.71, 2.73, 2.73, 2.74, 2.74, 2.74, 2.74, 3.14, 3.14, 3.16, 3.16, 3.16, 3.16]}, "guest_Voronoi_volume_A3": 15.6, "largest_move_of_the_host_A": 0.04, "guest_Bader_charge_e": -0.17, "guest_Hirshfeld_moment_muB": 0.0, "segregation_energy_eV": 0.01}}, {"form": "in place of Mo, 3.3 Å from the plane", "such_places_per_nm2": 0.95, "r²SCAN": {"site_without_the_guest": {"neighbours": "14 Mo at a mean 2.91 Å", "Voronoi_volume_A3": 15.6}, "guest_to_neighbours_A": {"Mo": [2.67, 2.72, 2.73, 2.73, 2.73, 2.74, 2.74, 2.75, 3.12, 3.14, 3.14, 3.15, 3.15, 3.15]}, "guest_Voronoi_volume_A3": 15.6, "largest_move_of_the_host_A": 0.04, "guest_Bader_charge_e": -0.15, "guest_Hirshfeld_moment_muB": 0.0, "segregation_energy_eV": 0.01}}, {"form": "in place of Mo, 3.4 Å from the plane (the tightest site)", "such_places_per_nm2": 0.95, "r²SCAN": {"site_without_the_guest": {"neighbours": "14 Mo at a mean 2.90 Å", "Voronoi_volume_A3": 15.5}, "guest_to_neighbours_A": {"Mo": [2.66, 2.72, 2.73, 2.73, 2.74, 2.74, 2.74, 2.75, 3.12, 3.13, 3.14, 3.14, 3.15, 3.15]}, "guest_Voronoi_volume_A3": 15.5, "largest_move_of_the_host_A": 0.03, "guest_Hirshfeld_moment_muB": 0.0, "segregation_energy_eV": 0.02}}, {"form": "in place of Mo, 1.1 Å from the plane (the roomiest site)", "such_places_per_nm2": 0.95, "r²SCAN": {"site_without_the_guest": {"neighbours": "10 Mo at a mean 2.91 Å and 4 Ti at a mean 3.09 Å", "Voronoi_volume_A3": 16.4}, "guest_to_neighbours_A": {"Mo": [2.71, 2.71, 2.73, 2.74, 2.75, 2.76, 3.14, 3.14, 3.19, 3.19], "Ti": [2.79, 2.81, 3.35, 3.41]}, "guest_Voronoi_volume_A3": 16.4, "largest_move_of_the_host_A": 0.05, "guest_Hirshfeld_moment_muB": 0.0, "segregation_energy_eV": 0.08}}], "lowest_form": {"segregation_energy_eV": {"r²SCAN": -0.49, "PBEsol": -0.77, "RPBE": -0.3}, "agreement": "The methods agree on the sign. In r²SCAN, PBEsol and RPBE the interface binds the guest. They span 0.47 eV, or 61% of the largest."}, "cohesion": {"method": "The cell is parted between its two materials by 13 Å of vacuum, with a dipole correction, and relaxed. The change in the work of separation is the guest's energy on the faces less that in its lowest form at the interface (Rice and Wang's measure), so a positive one strengthens it and a negative one embrittles it. This is ideal brittle parting, with no plasticity, and it matters only as far as the guest gathers there. r²SCAN relaxed 8 of the potential's forms on the faces. The two materials stay joined at the cell's second interface.", "lab_check": "This sort missed its lab check, of the sign of a guest's effect on adhesion. With the guest in the lowest form that counted on either face, r²SCAN (in some cases r²SCAN+rVV10) had the right sign in 12 of 13 cases where it lowers a measured adhesion, and in 6 of 11 where it raises one (3 of 11 before we found values on oxides' faces unsound, and stopped counting them). With the guest kept on the wire's face those were 9 of 13 and 9 of 11. Most of the measurements are loose, and a bare face can be far more reactive than a real one.", "doubts": ["Some of these results are doubtful; see the notes after them."], "with_the_guest_on_the_face_of_the_wire": {"form": "in place of Mo, 2.1 Å beneath the outermost plane of the face of Mo", "r²SCAN": {"site_without_the_guest": {"neighbours": "14 Mo at a mean 2.89 Å", "Voronoi_volume_A3": 15.3}, "guest_to_neighbours_A": {"Mo": [2.65, 2.65, 2.73, 2.73, 2.73, 2.73, 2.74, 2.74, 3.08, 3.08, 3.15, 3.15, 3.16, 3.16]}, "guest_Voronoi_volume_A3": 15.4, "largest_move_of_the_host_A": 0.02, "guest_Bader_charge_e": -0.09, "guest_Hirshfeld_moment_muB": 0.0, "change_in_work_function_eV": 0.0, "segregation_energy_eV": 0.01}, "PBEsol": {"guest_Hirshfeld_moment_muB": 0.0}, "RPBE": {"guest_Hirshfeld_moment_muB": 0.0}, "change_in_work_of_separation_eV_per_guest": {"r²SCAN": 0.5, "PBEsol": 0.78, "RPBE": 0.31}, "at_this_coverage": {"r²SCAN": {"J_m2": 0.08, "percent_of_the_clean_work": 1.6}}, "agreement": "The methods agree on the sign. In r²SCAN, PBEsol and RPBE it raises the work of separation of the interface. They span 0.47 eV, or 60% of the largest."}, "with_the_guest_on_the_face_of_the_other_material": {"form": "added, 1.5 Å beyond the outermost plane of the face of Ti", "r²SCAN": {"guest_to_neighbours_A": {"Ti": [2.42, 2.43, 2.7, 2.89]}, "largest_move_of_the_host_A": 0.33, "guest_Hirshfeld_moment_muB": 1.17, "change_in_work_function_eV": -0.06, "segregation_energy_eV": 2.58}, "PBEsol": {"guest_Hirshfeld_moment_muB": 0.05}, "RPBE": {"guest_Hirshfeld_moment_muB": 0.52}, "change_in_work_of_separation_eV_per_guest": {"r²SCAN": 3.07, "PBEsol": 3.05, "RPBE": 2.5}, "at_this_coverage": {"r²SCAN": {"J_m2": 0.47, "percent_of_the_clean_work": 9.8}}, "agreement": "The methods agree on the sign. In r²SCAN, PBEsol and RPBE it raises the work of this parting, which isn't the easiest. They span 0.57 eV, or 19% of the largest."}, "notes_on_the_results": {"doubts": ["In r²SCAN and RPBE, on the faces, the cell without the guest is magnetic, which may be an artefact."]}}, "structure": {"about": "The lowest form at the interface, relaxed in r²SCAN, in Å, from the guest outwards. The interface is normal to z.", "cell": [[0.0, 7.718, 0.0], [-13.643, 0.0, 0.0], [-0.46, 0.285, 22.588]], "atoms": "W 0.00 0.00 0.00; Ti 0.90 -2.41 0.00; Ti -0.84 2.47 -0.04; Ti -2.61 -0.01 0.00; Mo -0.83 -1.20 -2.22; Ti 2.68 0.24 0.02; Ti 0.97 0.75 2.40; Mo 0.98 1.38 -2.23; Ti -0.94 -1.44 2.32; Mo 1.91 -1.17 -2.24; Mo -1.76 1.37 -2.25; Ti -1.77 -2.66 -0.03; Ti -1.93 1.26 2.36; Ti 1.83 2.80 0.03; Ti 2.00 -2.14 2.52; Ti 0.04 3.52 2.43; Ti 3.67 -2.30 0.07; Mo -3.57 -1.20 -2.22; Ti -3.53 2.60 0.02; Mo 0.08 -3.77 -2.24; Mo 0.08 0.12 -4.44; Mo 3.70 1.45 -2.20; Ti -3.84 -1.06 2.38; Ti 4.05 -0.20 2.41; Ti 3.04 2.66 2.46; Ti 0.57 -1.20 4.71; Ti -0.44 1.67 4.71; Ti -4.45 -2.53 0.03; Mo -2.65 -3.78 -2.23; Mo 2.80 -3.71 -2.20; Mo 0.99 -2.44 -4.43; Mo -2.65 0.11 -4.43; Mo -4.48 1.39 -2.21; Mo 4.61 -1.13 -2.20; Mo 2.81 0.14 -4.42; Mo -0.82 2.69 -4.44; Ti -2.33 -0.48 4.71; Ti -2.88 -3.75 2.39; Ti -5.37 0.09 0.05; Mo -1.74 -2.46 -4.45; Ti 4.59 2.82 0.04; Ti 2.68 0.82 4.67; Ti 5.50 0.22 0.04; Mo 1.91 2.71 -4.44; Ti -4.81 1.65 2.38; Ti -1.37 -3.23 4.71; Ti 1.65 3.61 4.72; Ti -3.31 2.26 4.71; Ti 3.68 -1.90 4.69; Mo 3.73 -2.44 -4.42; Mo -3.57 2.69 -4.43; Ti 5.02 -2.98 2.39; Ti 5.95 2.01 2.39; Mo -4.47 -2.45 -4.42; Mo -6.30 -1.16 -2.20; Mo -0.82 -1.16 -6.65; Ti -6.29 2.71 0.04; Ti 6.44 -2.39 0.04; Mo 1.00 1.42 -6.64; Ti -4.28 -2.72 4.70; Mo -5.39 -3.74 -2.21; Mo 4.63 2.71 -4.41; Mo 6.44 1.43 -2.20; Mo -5.38 0.12 -4.42; Mo 5.52 -3.70 -2.20; Mo 1.91 -1.15 -6.64; Mo -1.74 1.42 -6.65; Ti 0.97 0.60 6.93; Ti -5.24 0.00 4.69; Mo 5.54 0.13 -4.41; Ti -5.77 -3.39 2.38; Ti -6.74 -0.70 2.40; Ti -1.03 -1.36 7.04; Ti 4.59 3.10 4.71; Ti 5.53 0.39 4.71; Ti -2.00 1.37 7.05; Ti 2.01 -2.34 6.93; Mo 0.09 -3.73 -6.65; Mo -3.56 -1.15 -6.65; Mo 3.74 1.42 -6.64; Ti -0.05 3.52 7.02; Ti 3.03 2.46 7.00; Mo -2.65 -3.73 -6.65; Ti -3.90 -0.99 7.02; Ti 4.01 -0.36 7.03; Mo 2.82 -3.72 -6.64; Mo -4.46 1.42 -6.65; Mo -6.29 2.70 -4.41; Mo 4.64 -1.15 -6.64; Mo 6.45 -2.44 -4.41; Ti -6.20 2.70 4.70; Ti 6.49 -2.33 4.70; Ti -2.95 -3.66 7.03; Ti -4.86 1.67 7.03; Mo 0.09 0.14 -8.86; Ti 4.97 -3.09 7.03; Mo -6.28 -1.15 -6.64; Mo 1.01 -2.43 -8.86; Mo -2.64 0.13 -8.88; Mo 2.84 0.14 -8.86; Mo -0.82 2.71 -8.87; Mo -5.37 -3.73 -6.65; Mo -0.35 0.39 9.32; Mo -1.73 -2.44 -8.88; Mo 6.46 1.42 -6.64; Ti 5.93 1.94 7.02; Mo 5.55 -3.72 -6.64; Mo 1.92 2.71 -8.86; Mo 0.56 -2.15 9.29; Mo 2.38 0.47 9.28; Ti -5.81 -3.40 7.02; Ti -6.76 -0.74 7.02; Mo -3.06 0.36 9.28; Mo -2.15 -2.22 9.30; Mo -1.26 2.94 9.33; Mo 1.47 3.01 9.28; Mo 3.75 -2.43 -8.87; Mo -3.55 2.71 -8.88; Mo 3.30 -2.07 9.31; Mo -4.45 -2.43 -8.88; Mo 4.66 2.72 -8.87; Mo -5.36 0.14 -8.89; Mo 5.56 0.15 -8.88; Mo -3.97 2.96 9.27; Mo 5.11 0.53 9.28; Mo 4.21 3.10 9.31; Mo -4.88 -2.16 9.26; Mo -5.80 0.45 9.25; Mo -0.79 -1.16 -11.08; Mo 1.03 1.42 -11.05; Mo -6.27 2.72 -8.88; Mo 6.02 -2.06 9.26; Mo 6.47 -2.42 -8.88; Mo 1.93 -1.14 -11.05; Mo -1.71 1.41 -11.09; Mo 0.12 -3.74 -11.07; Mo -3.53 -1.15 -11.12; Mo 3.74 1.46 -11.08; Mo -6.71 3.06 9.26; Mo 2.83 -3.69 -11.06; Mo -2.62 -3.72 -11.10; Mo -4.44 1.43 -11.12; Mo 4.65 -1.11 -11.10; Mo -6.26 -1.13 -11.12; Mo -5.35 -3.71 -11.13; Mo 6.47 1.45 -11.12; Mo 5.56 -3.69 -11.11"}, "notes_on_the_results": {"doubts": ["A form at the interface that relaxed about 0.3 eV lower isn't counted, since in it the materials mixed.", "A form that counts at the interface moves three or more of the host's atoms by over 0.6 Å in this narrow cell, so its energy may depend on the coverage. "]}, "run_times": ["relaxations with the learned potential PET-MAD, which propose the guest's sites, 3 runs (128 to 146 atoms): 127 to 237 s each on 16 vCPUs (AMD EPYC).", "r²SCAN relaxation, 16 runs (128 to 147 atoms): 177 to 1,485 s each on 8 vCPUs (AMD EPYC, Intel Xeon).", "r²SCAN single point, with a search for lower electronic states, in the DFT code, 7 runs (128 to 147 atoms): 340 to 10,431 s each on 16 vCPUs (AMD EPYC, Intel Xeon).", "r²SCAN single point, with a search for lower electronic states, in the DFT code, 2 runs (128 to 146 atoms): 34 to 49 s each on one H200.", "PBEsol stresses of the perfect crystal, for its lattice, in the DFT code (1 atoms): 5 s on 16 vCPUs (AMD EPYC).", "PBEsol single point, with a search for lower electronic states, in the DFT code, 3 runs (128 to 146 atoms): 19 to 34 s each on one H200.", "RPBE stresses of the perfect crystal, for its lattice, in the DFT code (1 atoms): 4 s on 16 vCPUs (AMD EPYC).", "RPBE single point, with a search for lower electronic states, in the DFT code, 2 runs (128 to 146 atoms): 20 to 21 s each on one H200.", "RPBE single point, with a search for lower electronic states, in the DFT code, 6 runs (128 to 147 atoms): 17 to 46 s each on one H100.", "r²SCAN single point, with a search for lower electronic states, in the DFT code, 6 runs (146 to 147 atoms): 55 to 67 s each on one H100.", "PBEsol single point, with a search for lower electronic states, in the DFT code, 5 runs (146 to 147 atoms): 28 to 93 s each on one H100.", "r²SCAN relaxation (146 atoms): 26 s on one H200.", "r²SCAN relaxation, 11 runs (145 to 147 atoms): 29 to 200 s each on one H100.", "r²SCAN relaxation (145 atoms): 1,237 s on 16 vCPUs (Intel Xeon)."]}